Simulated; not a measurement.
{"series": "A radical breaks one of a surface atom's bonds (the surface: α-cristobalite SiO₂(101) with 4.9 F per nm²; the site: 1; the bond: to *O (a back bond); the atom's end groups: F₃; the atom's bonds to the solid: 1; the atom that the radical attacks: its neighbour; the earlier steps: 2 × HF)", "what_changes": "the etchant", "about": "These values are gathered from the members' own records, and the series may have further members that aren't given here. A pair of members is compared in the methods that have both. The methods disagree on it if two put it in opposite orders, each by more than any stated margin, and it's otherwise too close to tell if one is within that margin. Signs are counted likewise. A percentage is null where the mean size is within the margin. Agreement between methods doesn't show that they're right.", "quantities": [{"quantity": "the adsorption energy, in eV", "methods_and_checks": [{"for": ["CF₃"], "about": "Plane-wave PAW DFT on slabs in VASP 6.6.1, with no zero-point terms. A learned potential proposed the structures, r²SCAN+rVV10 converged them, and any other method is a single point on those. For five abstractions of H from silanes and germane by H or Br atoms in the gas, whose measured activation energies are 0.03 to 0.22 eV, r²SCAN+rVV10 and HSE06-D3(BJ) gave no barrier, and CCSD(T) on r²SCAN+rVV10's paths was 67% too low, so all missed our mark. The highest step of one atom's removal didn't predict the measured activation energies of eight whole etches of Si and SiO₂, and missed our mark. Three of those, all by halogens or their atoms, had a stage for which no path to a stable product was found, and the other five were off by 0.8 eV on average (about 80%). These checks, and any counts of repeated searches, are from calculations in our DFT code, another code. The quickest 26 of 28 steps that were searched afresh in both codes had the same sort of outcome, though in one a search found only a part of the path. Their r²SCAN+rVV10 barriers and other energies differed by a mean 0.018 eV (under 2%), and by at most 0.05 eV but for two reaction energies (0.13 and 0.28 eV), whose searches probably found different products. The other 2 weren't compared. RPBE has no dispersion term, so can put a state that dispersion binds, as it does a large adsorbed molecule, far too high. The methods' agreement is therefore also counted without it."}, {"for": ["H"], "about": "Plane-wave PAW DFT on slabs in VASP 6.6.1, with no zero-point terms. A learned potential proposed the structures, r²SCAN+rVV10 converged them, and any other method is a single point on those. For five abstractions of H from silanes and germane by H or Br atoms in the gas, whose measured activation energies are 0.03 to 0.22 eV, r²SCAN+rVV10 and HSE06-D3(BJ) gave no barrier, and CCSD(T) on r²SCAN+rVV10's paths was 67% too low, so all missed our mark. The highest step of one atom's removal didn't predict the measured activation energies of eight whole etches of Si and SiO₂, and missed our mark. Three of those, all by halogens or their atoms, had a stage for which no path to a stable product was found, and the other five were off by 0.8 eV on average (about 80%). These checks, and any counts of repeated searches, are from calculations in our DFT code, another code. The quickest 26 of 28 steps that were searched afresh in both codes had the same sort of outcome, though in one a search found only a part of the path. Their r²SCAN+rVV10 barriers and other energies differed by a mean 0.018 eV (under 2%), and by at most 0.05 eV but for two reaction energies (0.13 and 0.28 eV), whose searches probably found different products. The other 2 weren't compared. RPBE has no dispersion term, so can put a state that dispersion binds, as it does a large adsorbed molecule, far too high. The methods' agreement is therefore also counted without it. A value “on a cluster” is a hybrid's on the slab, corrected to the named method on a cluster that is cut from it, and so isn't independent of that hybrid's."}], "members": [{"member": "CF₃", "note": "Its own record lists a doubt.", "r²SCAN+rVV10": -0.2, "HSE06-D3(BJ)": -0.12, "rev-vdW-DF2": -0.14, "RPBE": 0.15}, {"member": "H", "note": "Its own record lists a doubt.", "r²SCAN+rVV10": -0.06, "CCSD(T) on a cluster": -0.01, "HSE06-D3(BJ)": -0.02, "rev-vdW-DF2": -0.05, "RPBE": 0.1, "ωB97M-V on a cluster": 0.01}], "agreement": {"margin": 0.03, "all methods but RPBE and CCSD(T) on a cluster and ωB97M-V on a cluster": {"on_each_member's_sign": {"agree": 1, "disagree": 0, "too_close_to_tell": 1}, "on_each_pair's_order": {"agree": 1, "disagree": 0}}, "all methods": {"on_each_member's_sign": {"agree": 0, "disagree": 2}, "on_each_pair's_order": {"agree": 0, "disagree": 1}}, "HSE06-D3(BJ) against r²SCAN+rVV10": {"on_each_member's_sign": {"agree": 1, "disagree": 0, "too_close_to_tell": 1}, "on_each_pair's_order": {"agree": 1, "disagree": 0}, "mean_difference": 0.06, "mean_absolute_difference_as_percent_of_the_mean_size": 46.2, "mean_absolute_difference_in_changes_between_members_as_percent_of_their_mean_size": 28.6}, "rev-vdW-DF2 against r²SCAN+rVV10": {"on_each_member's_sign": {"agree": 2, "disagree": 0}, "on_each_pair's_order": {"agree": 1, "disagree": 0}, "mean_difference": 0.035, "mean_absolute_difference_as_percent_of_the_mean_size": 26.9, "mean_absolute_difference_in_changes_between_members_as_percent_of_their_mean_size": 35.7}, "RPBE against r²SCAN+rVV10": {"on_each_member's_sign": {"agree": 0, "disagree": 2}, "on_each_pair's_order": {"agree": 0, "disagree": 1}, "mean_difference": 0.255, "mean_absolute_difference_as_percent_of_the_mean_size": 196.2, "mean_absolute_difference_in_changes_between_members_as_percent_of_their_mean_size": 135.7}}}, {"quantity": "the reaction energy, in eV", "methods_and_checks": [{"for": ["CF₃"], "about": "Plane-wave PAW DFT on slabs in VASP 6.6.1, with no zero-point terms. A learned potential proposed the structures, r²SCAN+rVV10 converged them, and any other method is a single point on those. For five abstractions of H from silanes and germane by H or Br atoms in the gas, whose measured activation energies are 0.03 to 0.22 eV, r²SCAN+rVV10 and HSE06-D3(BJ) gave no barrier, and CCSD(T) on r²SCAN+rVV10's paths was 67% too low, so all missed our mark. The highest step of one atom's removal didn't predict the measured activation energies of eight whole etches of Si and SiO₂, and missed our mark. Three of those, all by halogens or their atoms, had a stage for which no path to a stable product was found, and the other five were off by 0.8 eV on average (about 80%). These checks, and any counts of repeated searches, are from calculations in our DFT code, another code. The quickest 26 of 28 steps that were searched afresh in both codes had the same sort of outcome, though in one a search found only a part of the path. Their r²SCAN+rVV10 barriers and other energies differed by a mean 0.018 eV (under 2%), and by at most 0.05 eV but for two reaction energies (0.13 and 0.28 eV), whose searches probably found different products. The other 2 weren't compared. RPBE has no dispersion term, so can put a state that dispersion binds, as it does a large adsorbed molecule, far too high. The methods' agreement is therefore also counted without it."}, {"for": ["H"], "about": "Plane-wave PAW DFT on slabs in VASP 6.6.1, with no zero-point terms. A learned potential proposed the structures, r²SCAN+rVV10 converged them, and any other method is a single point on those. For five abstractions of H from silanes and germane by H or Br atoms in the gas, whose measured activation energies are 0.03 to 0.22 eV, r²SCAN+rVV10 and HSE06-D3(BJ) gave no barrier, and CCSD(T) on r²SCAN+rVV10's paths was 67% too low, so all missed our mark. The highest step of one atom's removal didn't predict the measured activation energies of eight whole etches of Si and SiO₂, and missed our mark. Three of those, all by halogens or their atoms, had a stage for which no path to a stable product was found, and the other five were off by 0.8 eV on average (about 80%). These checks, and any counts of repeated searches, are from calculations in our DFT code, another code. The quickest 26 of 28 steps that were searched afresh in both codes had the same sort of outcome, though in one a search found only a part of the path. Their r²SCAN+rVV10 barriers and other energies differed by a mean 0.018 eV (under 2%), and by at most 0.05 eV but for two reaction energies (0.13 and 0.28 eV), whose searches probably found different products. The other 2 weren't compared. RPBE has no dispersion term, so can put a state that dispersion binds, as it does a large adsorbed molecule, far too high. The methods' agreement is therefore also counted without it. A value “on a cluster” is a hybrid's on the slab, corrected to the named method on a cluster that is cut from it, and so isn't independent of that hybrid's."}], "members": [{"member": "CF₃", "note": "Its own record lists a doubt.", "r²SCAN+rVV10": 1.39, "HSE06-D3(BJ)": 1.38, "rev-vdW-DF2": 1.17, "RPBE": 1.18}, {"member": "H", "note": "Its own record lists a doubt. It's to the lowest product found. The path's own is +1.00 eV in r²SCAN+rVV10.", "r²SCAN+rVV10": 0.84, "HSE06-D3(BJ)": 0.83, "rev-vdW-DF2": 0.52, "RPBE": 0.09}], "agreement": {"margin": 0.03, "all methods but RPBE": {"on_each_member's_sign": {"agree": 2, "disagree": 0}, "on_each_pair's_order": {"agree": 1, "disagree": 0}}, "all methods": {"on_each_member's_sign": {"agree": 2, "disagree": 0}, "on_each_pair's_order": {"agree": 1, "disagree": 0}}, "HSE06-D3(BJ) against r²SCAN+rVV10": {"on_each_member's_sign": {"agree": 2, "disagree": 0}, "on_each_pair's_order": {"agree": 1, "disagree": 0}, "mean_difference": -0.01, "mean_absolute_difference_as_percent_of_the_mean_size": 0.9, "mean_absolute_difference_in_changes_between_members_as_percent_of_their_mean_size": 0.0}, "rev-vdW-DF2 against r²SCAN+rVV10": {"on_each_member's_sign": {"agree": 2, "disagree": 0}, "on_each_pair's_order": {"agree": 1, "disagree": 0}, "mean_difference": -0.27, "mean_absolute_difference_as_percent_of_the_mean_size": 24.2, "mean_absolute_difference_in_changes_between_members_as_percent_of_their_mean_size": 18.2}, "RPBE against r²SCAN+rVV10": {"on_each_member's_sign": {"agree": 2, "disagree": 0}, "on_each_pair's_order": {"agree": 1, "disagree": 0}, "mean_difference": -0.48, "mean_absolute_difference_as_percent_of_the_mean_size": 43.0, "mean_absolute_difference_in_changes_between_members_as_percent_of_their_mean_size": 98.2}}}]}